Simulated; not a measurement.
{"step": "Al(EtCp)Cl2* → Al(EtCp)Cl* + Cl*", "abbreviations": {"EtCp": "ethylcyclopentadienyl, C7H9"}, "face": "RuAl(100)", "about": "Part of a network of reactions for the thermal atomic layer deposition of RuAl on itself. The slab was cut from the crystal at rev-vdW-DF2's lattice (a = 2.993 Å), and is 8.8 Å thick, with its lowest 57% of atoms held and Al outermost. In rev-vdW-DF2 it had the lowest surface energy of 8 endings of 5 low-index faces that aren't polar, each in its smallest cell, at chemical potentials midway between those of the film's equilibria with its two neighbouring solids. In rev-vdW-DF2's tests of this slab with Cl, CO and an adatom, a finer k-mesh than the energies' moved an energy of adsorption by up to 0.02 eV (0.9%), a wider cell (where the site was the same) by 0.02 eV (0.9%), and more held layers by 0.02 eV (1.2%), where the percentages are of those energies' mean size.", "method": "Plane-wave PAW DFT in our DFT code. rev-vdW-DF2 made the structures and vibrations, from starts that learned potentials proposed, and r²SCAN+rVV10, optB88-vdW and RPBE are single points on those structures. optB88-vdW is close kin to rev-vdW-DF2, so their agreement shows little, and RPBE has no dispersion, so it binds large fragments too weakly. A star marks what is adsorbed. Each fragment is alone in its cell on a clean face, where a film that grows is crowded and rough. Energies are electronic, with no zero-point energy unless they say so. The slab is Al72Ru54, with its lowest 72 atoms held, in a cell of 1.61 nm² by 27.5 Å, with a dipole correction. Its k-mesh is 2×2 shifted for structures and 3×3 for energies, which are extrapolated from a Gaussian smearing of 0.2 eV. Each energy had a search for lower electronic states. rev-vdW-DF2's also tested for a magnet, and the other methods have spin only where it found one. Wavenumbers are with the slab held still, so by the reduced mass the stretch of a bond to one of its atoms is too low, by up to about half where that atom is much the lighter. Reactants and products are each at their lowest found, and apart, from runs that aren't among those timed here. Free molecules and solids were relaxed in rev-vdW-DF2 too, in cells and meshes of their own, and each method has one cutoff for them and the slab. Atoms count as bonded within 1.22 times the sum of their covalent radii plus 0.1 Å, and hollows of different stacking aren't told apart.", "search": "The learned potential PET-MAD began 18 scans and 40 guesses with the bonds half made, and refined the lowest, which it also tried at 24 other places. Another learned potential climbed from 32 copies of the lowest tops. DFT tried 4 of the lowest paths, and a lower one may exist. Moves between sites and conformers are taken to be faster than the step. One calculator jumped between all these structures, which is the likely cause of any warning on its trajectory's energy.", "known_errors": ["Against 15 barriers of small molecules on Ru, Rh, Ir and NiAl, derived from measurements (three are those of functionals that match molecular beams, one of them RPBE), the mean absolute error was 0.41 eV (46% of the mean size) in rev-vdW-DF2, 0.50 (55%) in r²SCAN+rVV10, 0.35 (39%) in optB88-vdW and 0.16 (18%) in RPBE. On average rev-vdW-DF2 put the 7 from the gas 0.56 eV (77%) too low, the 5 splittings on the surface 0.29 eV (31%) too low and the 3 recombinations 0.28 eV (22%) too high. In rev-vdW-DF2, 29 differences between them of over 0.2 eV (0.87 on average) were 58% off, and 86% had the right sign. So rev-vdW-DF2 missed our pass mark (0.2 eV and 25%, with differences under 50% off and 85% right in sign). RPBE met it. Trends between faces are barely tested. No measured case had a halogen, a precursor or a large ligand, or was on Mo or a silicide.", "In all 26 whole reactions that were checked against tabulated enthalpies (of metal halides, carbonyls and RuO₄), all four methods put the way from the gaseous precursor to the film too far uphill, by a mean 1.6 to 1.9 eV a molecule (47% to 57% of the mean size). Their spread doesn't show this error, and how it's shared among the steps is unknown.", "A random 162 steps were searched again on PET-MAD alone, about three times as hard and from another seed. In rev-vdW-DF2 its top was over 0.1 eV lower (about 14% of a typical barrier) in 24, and that much higher in 11. Only 10 of the lower ones were converged saddles that lead to the products, and those were at most 0.5 eV lower.", "As a test of the program alone, VASP made r²SCAN+rVV10 single points on the same structures for 1099 steps of smaller fragments without spin. Its barriers differed from our DFT code's by a mean 0.004 eV (0.6% of their mean size), and by at most 0.03."], "outcome": "The top is a saddle that was converged on DFT's forces, with a negative curvature along its mode. DFT relaxations from its two sides gave the structures before and after it. Those could stop at 0.05 eV/Å, so either may be a shelf and no true minimum.", "top_above_the_reactants_eV": {"rev-vdW-DF2": 0.36, "r²SCAN+rVV10": 0.3, "optB88-vdW": 0.35, "RPBE": 0.19, "range": "0.17 eV, 57% of their mean size (0.06 eV without RPBE)"}, "top_above_the_free_molecule_eV": {"rev-vdW-DF2": -2.13, "r²SCAN+rVV10": -2.0, "optB88-vdW": -2.26, "RPBE": -0.72, "range": "1.54 eV, 87% of their mean size (0.26 eV without RPBE)", "signs": "agree"}, "reaction_energy_eV": {"rev-vdW-DF2": 0.39, "r²SCAN+rVV10": 0.35, "optB88-vdW": 0.36, "RPBE": 0.04, "range": "0.35 eV, 123% of their mean size (0.04 eV without RPBE)", "signs": "agree"}, "rates": {"about": "By transition-state theory, at kT/h over the highest in free energy of the top and the two sides, with no tunnelling, diffusion or count of equivalent paths. Where two fragments meet, a constant is per site, and is to be multiplied by both coverages. The adsorbate's atoms vibrate harmonically on a rigid slab, with imaginary modes and those under 50 cm⁻¹ raised to that, which understates the entropy of what is loosely bound.", "°C": [200, 300, 400], "forward": {"rev-vdW-DF2_zero_point_change_to_the_top_eV": 0.05, "rev-vdW-DF2_prefactor_over_the_top_at_300_°C_per_s": "2.9e+13", "log10_rate_constant_per_s": {"rev-vdW-DF2": [9.0, 9.8, 10.4], "r²SCAN+rVV10": [9.6, 10.3, 10.8], "optB88-vdW": [9.1, 9.9, 10.5], "RPBE": [10.8, 11.3, 11.7], "range": [1.8, 1.5, 1.3], "range_without_RPBE": [0.6, 0.5, 0.4]}}, "backward": {"rev-vdW-DF2_zero_point_change_to_the_top_eV": 0.0, "rev-vdW-DF2_prefactor_over_the_top_at_300_°C_per_s": "6.7e+11", "log10_rate_constant_per_s": {"rev-vdW-DF2": [12.1, 12.1, 12.0], "r²SCAN+rVV10": [12.3, 12.2, 12.2], "optB88-vdW": [11.9, 11.9, 11.9], "RPBE": [10.2, 10.5, 10.7], "range": [2.1, 1.7, 1.5], "range_without_RPBE": [0.4, 0.3, 0.3]}}, "from_the_gas": {"about": "Of an ideal gas that is trapped at every collision, and then either leaves or takes this step, on 15 sites a nm².", "collisions_per_site_and_s_at_10_Pa": [5800.0, 5300.0, 4900.0], "log10_chance_per_collision": {"rev-vdW-DF2": [0.0, 0.0, 0.0], "r²SCAN+rVV10": [0.0, 0.0, 0.0], "optB88-vdW": [0.0, 0.0, 0.0], "RPBE": [0.0, -0.1, -0.5], "range": [0.0, 0.1, 0.5], "range_without_RPBE": [0.0, 0.0, 0.0]}}}, "in_rev-vdW-DF2": {"apart": {"Al(EtCp)Cl2*": "Al to 4 Al and 1 Ru; C to 1 Al (×2); Cl to 1 Al (×2)", "Al(EtCp)Cl*": "Al to 4 Al and 1 Ru; Cl to 1 Al", "Cl*": "Cl to 1 Al"}, "along_the_path": {"before": {"eV_against_the_top_on_the_structures_mesh": -0.38, "parting_Al1–Cl19_Å": 2.35, "bonded": "Al to 4 Al and 1 Ru; Cl to 1 Al (×2)"}, "top": {"eV_against_the_top_on_the_structures_mesh": 0.0, "parting_Al1–Cl19_Å": 3.36, "bonded": "Al to 4 Al and 1 Ru; Cl to 1 Al; Cl to 2 Al"}, "after": {"eV_against_the_top_on_the_structures_mesh": 0.0, "parting_Al1–Cl19_Å": 3.49, "bonded": "Al to 4 Al and 1 Ru; Cl to 1 Al; Cl to 2 Al"}}, "at_the_top": {"bonds_to_the_slab_Å": {"Al1–Ru(s)": [2.4], "Al1–Al(s)": [2.76, 2.88, 2.89, 2.97], "Cl18–Al(s)": [2.45], "Cl19–Al(s)": [2.4, 2.71]}, "own_bonds_Å": {"C2–C6": 1.53, "C6–C9": 1.5, "C9–C10": 1.42, "C10–C12": 1.42, "Al1–C14": 2.24, "C12–C14": 1.41, "Al1–C16": 2.13, "C9–C16": 1.42, "C14–C16": 1.46, "Al1–Cl18": 2.32}, "bader_charge_e": -0.66, "bader_charges_e": {"Al1": 1.88, "C2": 0.03, "C6": 0.06, "C9": -0.05, "C10": -0.21, "C12": -0.07, "C14": -0.3, "C16": -0.39, "Cl18": -0.88, "Cl19": -0.86}, "work_function_eV": {"clean": 3.39, "with_it": 3.53}, "d_band_centre_of_the_bonded_atoms_when_clean_eV": -1.23, "largest_move_of_a_slab_atom_Å": 0.69, "wavenumbers_cm-1": "4 53 64 72 80 92 104 112 129 154 170 175 205 206 214 238 302 326 410 461 572 593 633 733 746 763 796 833 853 901 975 994 1031 1047 1055 1065 1177 1216 1243 1301 1344 1355 1367 1398 1412 1433 1442 1468 2846 2895 2961 2979 3014 3105 3113 3120 3132", "structure_Å": "Al1 0.00 0.00 1.83; C2 2.44 4.12 3.55; H3 2.00 4.68 2.70; H4 3.50 4.40 3.61; H5 1.94 4.48 4.46; C6 2.28 2.61 3.38; H7 2.79 2.08 4.20; H8 2.80 2.30 2.45; C9 0.86 2.16 3.31; C10 -0.26 2.90 2.85; H11 -0.24 3.95 2.55; C12 -1.44 2.13 3.05; H13 -2.45 2.44 2.80; C14 -1.08 0.89 3.58; H15 -1.75 0.11 3.94; C16 0.37 0.89 3.74; H17 0.96 0.15 4.29; Cl18 -0.08 -2.19 2.60; Cl19 3.26 -0.71 2.28; Ru(s) 0.04 0.16 -0.56; Al(s) 0.00 2.46 0.18; Al(s) 2.37 0.10 0.20; Al(s) -2.28 0.16 0.07; Al(s) 0.03 -2.19 0.15; Al(s) 4.21 -1.93 0.05"}}, "notes": ["Whatever has over nine atoms other than H is in a wider cell than the rest. Each energy is taken against its own cell's clean slab.", "No barrier was sought between the gas and its adsorbed state.", "In rev-vdW-DF2, r²SCAN+rVV10 the top lies below the reactants or the products, so the barrier is only the rise to the higher of those."], "doubts": ["Some of these results are doubtful; see the notes after them."], "notes_on_the_results": {"doubts": ["On a rigid slab the saddle has no imaginary mode, so its lowest one is left out of the rates."]}, "run_times": ["a search for a fragment's poses with the learned potential PET-MAD (145 atoms): 1,087 s on 16 vCPUs (AMD EPYC).", "a search for a step's saddles with the learned potential PET-MAD (145 atoms): 2,648 s on 16 vCPUs (AMD EPYC).", "rev-vdW-DF2 search for a saddle and its ends in our DFT code, with the learned potential PET-MAD choosing the steps, 2 runs (145 atoms): 921 to 1,418 s each on 16 vCPUs (AMD EPYC).", "rev-vdW-DF2 relaxation of a slab in our DFT code (126 atoms): 84 s on 16 vCPUs (AMD EPYC).", "rev-vdW-DF2 single point on a slab in our DFT code, with a search for lower electronic states, 3 runs (126 to 145 atoms): 52 to 442 s each on 16 vCPUs (AMD EPYC).", "r²SCAN+rVV10 single point on a slab in our DFT code, with a search for lower electronic states, 2 runs (126 to 145 atoms): 325 to 350 s each on 16 vCPUs (AMD EPYC).", "optB88-vdW single point on a slab in our DFT code, with a search for lower electronic states, 2 runs (126 to 145 atoms): 88 to 91 s each on 16 vCPUs (AMD EPYC).", "RPBE single point on a slab in our DFT code, with a search for lower electronic states, 2 runs (126 to 145 atoms): 63 to 103 s each on 16 vCPUs (AMD EPYC).", "searches for saddles and their ends with a learned potential, and not DFT (145 atoms): 23 s on one shared H100.", "rev-vdW-DF2 force constants of an adsorbate by finite differences in our DFT code, 4 runs (145 atoms): 731 to 1,136 s each on 16 vCPUs (AMD EPYC, Intel Xeon)."]}